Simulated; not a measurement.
{"formula": "Na5AcBr8", "space_group": "I-4", "property": "orbital make-up of the electronic states", "method": {"name": "r²SCAN+rVV10, with Löwdin's projections of the states", "program": "our DFT code", "known_error": "In our tests on 61 crystals, our DFT code and VASP agreed within 0.05 eV on a centre and 1 point on a share nine times in ten, but another choice of orbitals often changes a share by 10 to 60% of itself, and typically moves a centre by 0.1 eV, or by 0.3 for an early metal's d and 0.7 for a metal's p."}, "notes": ["Our DFT code projects the states on free atoms' orbitals, made orthogonal by Löwdin's method, and our own script averages over energy, so counts and shares are approximate.", "A shell's centre is the mean energy of the middle 80% of its filled states, over all its element's atoms, and its marks are the means around their 10% and 90% points. Its count includes its share of the bonds, so a formally empty shell has one too.", "Energies are from the valence-band top, and states are counted down to −12 eV, or −17 for Ac 6d and Br 4p. A shell may have gaps between its marks, so its centre is a mean and needn't be a level. Weight in a distant band can pull a mark far out, and the centre too.", "The shares of the highest filled and the lowest empty state are means over any states that are degenerate with them. Those within 0.3 eV can differ, since a flatter band nearby can outweigh that state.", "The d shell of Ac is wide enough to take in part of the neighbours' states, so its weight in the filled states can be too high.", "The f shell of Ac is empty in the free atom, so its count is mixed in from other states, and its weight in the filled states depends much on the projection.", "These states are calculated without spin–orbit coupling, which would split Br 4p.", "The remaining notes are on the crystal's structure and ground state.", "The gap of a halide in r²SCAN+rVV10 is typically 25 to 35% too narrow, by our tests.", "With spin–orbit coupling a gap in r²SCAN+rVV10 is usually too narrow, so it needn't be nearer the real one than the gap without."], "caution": "Some of these results are doubtful; see the notes after them.", "structure": {"cell": {"a": 9.32, "c": 8.933}, "sites": [["Na", "2a", 0, 0, 0], ["Na", "8g", 0.1339, 0.2524, 0.64], ["Ac", "2c", 0, 0.5, 0.25], ["Br", "8g", 0.0459, 0.3088, 0.9472], ["Br", "8g", 0.0603, 0.1875, 0.3315]], "relaxed_in": "r²SCAN+rVV10", "starting_structure": "a calculated one from the Alexandria database"}, "values": {"filled_shells": {"Ac 6d": {"electrons_per_atom": 1.7, "centre_eV": null, "lower_mark_eV": null, "upper_mark_eV": -0.9}, "Ac 5f": {"electrons_per_atom": 0.4, "centre_eV": -1.14, "lower_mark_eV": -2.1, "upper_mark_eV": -0.4}, "Br 4p": {"electrons_per_atom": 5.6, "centre_eV": -1.13, "lower_mark_eV": -2.2, "upper_mark_eV": -0.2}}, "shares_within_0.3_eV_of_the_valence_band_top_percent": {"Br 4p": 98, "the rest": 1}, "shares_within_0.3_eV_of_the_conduction_band_bottom_percent": {"Ac 6d": 10, "Br 4p": 3, "the rest": 87}, "shares_of_the_highest_filled_state_percent": {"Br 4p": 99, "the rest": 1}, "shares_of_the_lowest_empty_state_percent": {"Ac 6d": 1, "the rest": 99}}, "ground_state": {"method": "r²SCAN+rVV10", "program": "our DFT code", "energy_above_hull_meV_per_atom": 51, "magnetic_order": "none"}, "notes_on_the_results": {"notes": ["Part of Ac 6d lies far down, among the s bands, which pull its lower mark down to −13.3 eV, and can pull its centre too, which comes out at −3.52 eV, so neither is given as a value.", "The rest of the states lies in shells that aren't named, such as most elements' outer s, or in no orbital, as between the atoms. At the conduction-band bottom it is so large that the named shells are a poor description. Most metals' empty p shells aren't projected on, so their neighbours' counts and shares take in part of that weight."]}, "run_times": {"this_property": ["Our DFT code, r²SCAN+rVV10 single point with density of states (14 atoms, 4×4×4 k-mesh, 9×9×9 k-mesh for the density of states): 69 s on 16 vCPUs (Intel Xeon)."]}}